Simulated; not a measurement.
{"formula": "NaSr2InCl6", "space_group": "R3", "property": "band gap", "method": {"name": "HSE06, without phonons or spin–orbit coupling, but for the values that name the coupling", "program": "dft"}, "notes": ["Coordinates of k are in the reciprocal axes of the conventional cell."], "structure": {"cell": {"a": 7.439, "c": 19.196}, "sites": [["Na", "3a", 0, 0, 0], ["Sr", "3a", 0, 0, 0.2051], ["Sr", "3a", 0, 0, 0.6949], ["In", "3a", 0, 0, 0.4821], ["Cl", "9b", 0.0197, 0.3568, 0.2703], ["Cl", "9b", 0.0735, 0.7102, 0.7683]], "relaxed_in": "r²SCAN+rVV10", "starting_structure": "a calculated one from the Alexandria database"}, "values": {"band_gap_eV": 4.4, "gap_type": "direct", "valence_top_at": "zone-boundary point k = (0, 0, 1.5)", "conduction_bottom_at": "zone-boundary point k = (0, 0, 1.5)", "least_direct_gap_eV": 4.4, "band_gap_with_spin_orbit_eV": 4.38}, "ground_state": {"method": "r²SCAN+rVV10", "program": "dft", "energy_above_hull_meV_per_atom": 82, "band_gap_eV": 3.78, "magnetic_order": "none"}, "notes_on_the_results": {"notes": ["The valence bands are as high at a point near k = (0.17, 0.06, 1.5), to within 0.01 eV.", "The gap with spin–orbit coupling is HSE06's, less the 0.02 eV that the coupling takes from the gap in r²SCAN on this structure."], "on_the_method": {"known_error": "In our tests on ten ionic halides to which it gave 4 to 6 eV, HSE06 was 1.1 to 2.6 eV narrower than the measured band gap."}}, "run_times": {"this_property": ["HSE06 single point with band energies (10 atoms, 16 k-points, bands at 3 k-points): 8 s on 16 vCPUs (AMD EPYC).", "r²SCAN single point, 2 runs (10 atoms): 10 s (3×3×3 k-mesh) and 22 s (5×5×5 k-mesh) on 4 vCPUs (Intel Xeon).", "r²SCAN single point with band energies, 2 runs (10 atoms, 3×3×3 k-mesh): 10 s (bands at 4 k-points) and 23 s (bands at 42 k-points) on 4 vCPUs (Intel Xeon).", "r²SCAN+SOC single point with band energies (10 atoms, 3×3×3 k-mesh, with a search for the band edges over many further k-points): 48 s on 16 vCPUs (Intel Xeon).", "Together these used 19 vCPU-minutes.", "Of these, the runs added for a study of the band edges with spin–orbit coupling (methods run: r²SCAN, r²SCAN+SOC) used 17 vCPU-minutes.", "A calculation may also rest on runs that weren't added for it."]}}